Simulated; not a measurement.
{"guest": "As", "face": "Cu(100)", "about": "As in place of Cu, from the face inwards. That bears on whether it gathers at the face of a growing film of Cu, or is buried in it.", "method": "Plane-wave PAW DFT in VASP 6.6.1, with its usual datasets at 450 eV. rev-vdW-DF2 made the structures, from the proposals of the learned potential PET-MAD. RPBE, BEEF-vdW and r²SCAN+rVV10 are single points on those, with all lengths scaled to each one's own lattice. The face is an ideal one, in a small cell with no other defect, and energies are electronic unless they say otherwise. The slab is Cu63, 10.8 Å thick with its lowest 18 atoms held, in a cell of 0.59 nm² by 24.3 Å. Its k-mesh is 3×3 for structures and 7×7 for energies, which are extrapolated from a Gaussian smearing of 0.2 eV, and have a dipole correction. The slab's runs have no spin, and each state was tested for a magnet from one start in rev-vdW-DF2. Against rev-vdW-DF2's, lengths are +2.0% in RPBE, +1.6% in BEEF-vdW, -1.0% in r²SCAN+rVV10. The guest is counted from AsH3 less 3/2 H2, in the gas, and the atom that it replaces from solid Cu.", "search": "One Cu atom was replaced in each of 4 of its planes. At each site, PET-MAD relaxed 32 starts up to 1.5 Å off the site, and DFT the lowest one or two that stayed within 2.4 Å of it and left the other atoms on theirs. Any structure in which whole planes of the film had slid was set aside, even if lower, since these values are for the unfaulted film. The guest may be lower between the atoms, on top of the face, or where a neighbour has filled the site, none of which is sought here, and nor is any barrier.", "known_errors": ["Our check against measurements, mostly quoted ones, had only lone atoms in pure metals, with no halogen and only two on a lattice site. It added the interstitials' zero-point energies. For the deepest H's energy against the enthalpy of solution in the bulk, in 14 cases (H), rev-vdW-DF2 was off by a mean 0.11 eV (24% of their mean size), and by 21% in the changes between them, which met our mark. The first figure is 42% in RPBE, 52% in BEEF-vdW and 23% in r²SCAN+rVV10. For the face's state against the deepest, beside the enthalpy of segregation, in 15 cases (C, S, Si and H), rev-vdW-DF2 was off by a mean 0.29 eV (23% of their mean size), and by 56% in the changes between them, which missed our mark. The first figure is 25% in RPBE, 25% in BEEF-vdW and 30% in r²SCAN+rVV10. Those on a lattice site were off by 0.70 eV (50%) and 0.75 eV (79%), against measurements that we had marked beforehand as weak.", "In random samples, the differences between a case's states and tops moved by a mean 0.01 eV (1% of their mean size) and at most 0.10 eV, in 174 cases, with two more k-points each way in rev-vdW-DF2. Lone atoms' formation energies then moved by a mean 0.01 eV (1% of their mean size) and at most 0.14 eV, in 171 cases. The Bader charges' grid wasn't tested.", "Our DFT code, a second code with its own datasets, differed on the energies between states and tops by a mean 0.02 eV (1% of their mean size) and at most 0.14 eV, in 122 cases, and in r²SCAN+rVV10 by a mean 0.02 eV (1% of their mean size) and at most 0.15 eV, in 122 cases. It didn't repeat the formation energies.", "On lattice sites, a larger slab moved those differences in rev-vdW-DF2 by a mean 0.11 eV (13% of their mean size) and at most 0.53 eV, in 18 cases, and the formation energies by a mean 0.09 eV (5% of their mean size) and at most 0.59 eV, in 20 cases.", "Between the atoms, a larger slab moved those differences in rev-vdW-DF2 by a mean 0.08 eV (4% of their mean size) and at most 0.37 eV, in 9 cases, and the formation energies by a mean 0.05 eV (4% of their mean size) and at most 0.20 eV, in 9 cases.", "With three times the starts, on the same potential, 1 of 119 states and 1 of 15 tops were new or over 0.05 eV lower."], "sites": [{"site_under_the_outermost_atoms_Å": 0.0, "the_guest_lies": "in the site", "formation_energy_eV": {"rev-vdW-DF2": -1.58, "RPBE": -1.03, "BEEF-vdW": -1.34, "r²SCAN+rVV10": -1.62, "range": "0.59 eV, 42% of their mean size", "signs": "agree"}, "energy_over_that_at_5.4_Å_eV": {"rev-vdW-DF2": -0.98, "RPBE": -0.87, "BEEF-vdW": -0.82, "r²SCAN+rVV10": -1.19, "range": "0.37 eV, 38% of their mean size", "signs": "agree"}, "in_rev-vdW-DF2": {"move_off_the_site_Å": 0.28, "height_over_the_clean_face's_outermost_atoms_Å": 0.28, "nearest_neighbours_Å": {"Cu": [2.57, 2.57, 2.57, 2.57, 2.69, 2.69, 2.69, 2.69]}, "bader_charge_e": -0.29, "largest_move_of_a_film_atom_Å": 0.07, "it_and_its_neighbours_Å": "As 0.00 0.00 0.28; Cu 2.56 0.00 0.06; Cu 0.00 -2.56 0.07; Cu 0.00 2.56 0.06; Cu -2.56 0.00 0.07; Cu -1.27 -1.27 -1.73; Cu 1.27 1.27 -1.73; Cu 1.27 -1.27 -1.73; Cu -1.27 1.27 -1.73"}}, {"site_under_the_outermost_atoms_Å": 1.8, "the_guest_lies": "in the site", "formation_energy_eV": {"rev-vdW-DF2": -0.41, "RPBE": 0.03, "BEEF-vdW": -0.3, "r²SCAN+rVV10": -0.23, "range": "0.44 eV, 181% of their mean size", "signs": "too near zero to tell"}, "energy_over_that_at_5.4_Å_eV": {"rev-vdW-DF2": 0.2, "RPBE": 0.2, "BEEF-vdW": 0.22, "r²SCAN+rVV10": 0.2, "range": "0.02 eV, 10% of their mean size", "signs": "agree"}, "in_rev-vdW-DF2": {"move_off_the_site_Å": 0.04, "height_over_the_clean_face's_outermost_atoms_Å": -1.71, "nearest_neighbours_Å": {"Cu": [2.58, 2.58, 2.58, 2.58, 2.59, 2.59, 2.59, 2.59, 2.59, 2.59, 2.59, 2.59]}, "bader_charge_e": -0.21, "largest_move_of_a_film_atom_Å": 0.1, "it_and_its_neighbours_Å": "As 0.00 0.00 -1.71; Cu 1.31 -1.31 0.09; Cu -1.31 1.31 0.09; Cu 1.31 1.31 0.09; Cu -1.31 -1.31 0.09; Cu -1.30 1.30 -3.53; Cu 1.30 1.30 -3.53; Cu -1.30 -1.30 -3.53; Cu 1.30 -1.30 -3.53; Cu 0.00 -2.59 -1.70; Cu 2.59 0.00 -1.70; Cu -2.59 0.00 -1.70; Cu 0.00 2.59 -1.70"}}, {"site_under_the_outermost_atoms_Å": 3.6, "the_guest_lies": "in the site", "formation_energy_eV": {"rev-vdW-DF2": -0.57, "RPBE": -0.13, "BEEF-vdW": -0.48, "r²SCAN+rVV10": -0.37, "range": "0.44 eV, 114% of their mean size", "signs": "agree"}, "energy_over_that_at_5.4_Å_eV": {"rev-vdW-DF2": 0.04, "RPBE": 0.04, "BEEF-vdW": 0.03, "r²SCAN+rVV10": 0.06, "range": "0.03 eV, of values near zero", "signs": "too near zero to tell"}, "in_rev-vdW-DF2": {"move_off_the_site_Å": 0.03, "height_over_the_clean_face's_outermost_atoms_Å": -3.53, "nearest_neighbours_Å": {"Cu": [2.58, 2.58, 2.58, 2.58, 2.59, 2.59, 2.59, 2.59, 2.61, 2.61, 2.61, 2.61]}, "bader_charge_e": -0.24, "largest_move_of_a_film_atom_Å": 0.1, "it_and_its_neighbours_Å": "As 0.00 0.00 -3.53; Cu 0.00 -2.58 -3.51; Cu -2.58 0.00 -3.51; Cu 2.58 0.00 -3.51; Cu 0.00 2.58 -3.51; Cu 1.29 1.29 -5.36; Cu 1.29 -1.29 -5.36; Cu -1.29 1.29 -5.36; Cu -1.29 -1.29 -5.36; Cu 1.29 1.29 -1.66; Cu 1.29 -1.29 -1.66; Cu -1.29 -1.29 -1.65; Cu -1.29 1.29 -1.65"}}, {"site_under_the_outermost_atoms_Å": 5.4, "the_guest_lies": "in the site", "formation_energy_eV": {"rev-vdW-DF2": -0.61, "RPBE": -0.17, "BEEF-vdW": -0.51, "r²SCAN+rVV10": -0.43, "range": "0.44 eV, 102% of their mean size", "signs": "agree"}, "in_rev-vdW-DF2": {"move_off_the_site_Å": 0.03, "height_over_the_clean_face's_outermost_atoms_Å": -5.32, "nearest_neighbours_Å": {"Cu": [2.58, 2.58, 2.58, 2.58, 2.6, 2.6, 2.6, 2.6, 2.6, 2.6, 2.6, 2.6]}, "bader_charge_e": -0.24, "largest_move_of_a_film_atom_Å": 0.09, "it_and_its_neighbours_Å": "As 0.00 0.00 -5.32; Cu 0.00 -2.58 -5.33; Cu -2.58 0.00 -5.33; Cu 2.58 0.00 -5.33; Cu 0.00 2.58 -5.33; Cu 1.30 -1.30 -3.48; Cu -1.30 -1.30 -3.48; Cu -1.30 1.30 -3.48; Cu 1.30 1.30 -3.48; Cu -1.30 -1.30 -7.17; Cu -1.30 1.30 -7.17; Cu 1.30 1.30 -7.17; Cu 1.30 -1.30 -7.17"}}], "run_times": ["rev-vdW-DF2 single points on a crystal at several volumes in VASP (1 atoms): 406 s on 16 vCPUs (AMD EPYC).", "RPBE single points on a crystal at several volumes in VASP (1 atoms): 24 s on 16 vCPUs (AMD EPYC).", "BEEF-vdW single points on a crystal at several volumes in VASP (1 atoms): 333 s on 16 vCPUs (AMD EPYC).", "r²SCAN+rVV10 single points on a crystal at several volumes in VASP (1 atoms): 81 s on 16 vCPUs (AMD EPYC).", "a search with the learned potential PET-MAD, 5 runs (63 atoms): 41 to 60 s each on 16 vCPUs (AMD EPYC, Intel Xeon).", "rev-vdW-DF2 relaxation of a slab in VASP, with the learned potential PET-MAD choosing the steps, 6 runs (63 atoms): 458 to 1,018 s each on 16 vCPUs (AMD EPYC, Intel Xeon).", "rev-vdW-DF2 single point on a slab in VASP, with Bader's charges by critic2, 5 runs (63 atoms): 1,488 to 1,767 s each on 16 vCPUs (AMD EPYC).", "RPBE, BEEF-vdW and r²SCAN+rVV10 single points on a slab in VASP, 5 runs (63 atoms): 5,183 to 10,193 s each on 16 vCPUs (AMD EPYC, Intel Xeon).", "rev-vdW-DF2 test for spin in VASP, 5 runs (63 atoms): 919 to 1,787 s each on 16 vCPUs (AMD EPYC, Intel Xeon).", "rev-vdW-DF2 relaxation of a molecule, and its single points in four functionals, in VASP, 2 runs (2 to 4 atoms): 132 to 254 s each on 16 vCPUs (AMD EPYC)."]}